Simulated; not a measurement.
{"formula": "Cu2WSe4", "space_group": "P-42m", "property": "Seebeck coefficient against doping and temperature", "of": {"carriers": "electrons"}, "method": {"name": "Boltzmann equation at a constant relaxation time, on HSE06's bands with spin–orbit coupling, as our own script fitted them to its levels and r²SCAN's", "program": "The DFT code and BoltzTraP2 26.3.1", "known_error": "In our only tests with gaps over 1 eV in r²SCAN, on three oxides and TiCoSb, whose gaps reach 2.2 eV, it fell short of all 14 measured coefficients, typically by a third."}, "notes": ["BoltzTraP2 interpolated the bands from 197 k-points that symmetry leaves distinct, and misses further points near the edges by about 1 meV.", "Each mass is that of one parabolic band with as many electrons and the same conductivity or Seebeck coefficient.", "The values without an axis are for grains of all orientations side by side.", "While one sign of carrier conducts, the coefficient depends on how the relaxation time changes with energy, and not on its length. The second set of values has scattering in proportion to the density of states, which in doped crystals missed measurements by more, nearly always falling short, and sometimes had the wrong sign.", "The highest power factor is sought among the dopings of 10¹⁷ to 10²¹ per cm³ that give the coefficient the carriers' own sign, and leave the Fermi level within 0.5 eV of the gap.", "Doping only moves the Fermi level in the static crystal's bands, which is crude at 10²¹ per cm³. Phonon drag and polarons are left out, and whether the crystal can be so doped or so heated isn't calculated.", "The remaining notes are on the crystal's structure and ground state.", "r²SCAN+rVV10 puts Cu's and Ag's filled d levels too high, so such a compound's gap is typically 0.6 to 1.1 eV too narrow, and can close."], "caution": "Some of these results are doubtful; see the notes after them.", "values": {"net_doping_per_cm3": [1e+18, 1e+19, 1e+20, 1e+21], "seebeck_coefficient_microvolt_per_K": {"300 K": [-557, -360, -171, -48], "600 K": [-644, -446, -252, -88], "900 K": [-694, -496, -300, -121]}, "seebeck_coefficient_with_scattering_by_density_of_states_microvolt_per_K": {"300 K": [-518, -320, -134, -20], "600 K": [-594, -396, -203, -40], "900 K": [-638, -440, -244, -63]}, "seebeck_coefficient_by_axis_microvolt_per_K": {"a": {"300 K": [-553, -356, -168, -42], "600 K": [-637, -439, -244, -77], "900 K": [-684, -486, -290, -110]}, "c": {"300 K": [-563, -365, -175, -55], "600 K": [-652, -454, -260, -99], "900 K": [-705, -507, -311, -132]}}, "conductivity_over_relaxation_time_1e18_per_ohm_m_s": {"300 K": [0.025, 0.26, 2.6, 25], "600 K": [0.026, 0.26, 2.6, 24], "900 K": [0.024, 0.24, 2.4, 21]}, "conductivity_over_relaxation_time_by_axis_1e18_per_ohm_m_s": {"a": {"300 K": [0.022, 0.22, 2.2, 20], "600 K": [0.021, 0.21, 2.1, 18], "900 K": [0.019, 0.19, 1.9, 15]}, "c": {"300 K": [0.033, 0.33, 3.5, 37], "600 K": [0.035, 0.35, 3.5, 36], "900 K": [0.034, 0.34, 3.4, 33]}}, "undoped_seebeck_coefficient_microvolt_per_K": {"900 K": 66}, "undoped_seebeck_coefficient_with_scattering_by_density_of_states_microvolt_per_K": {"900 K": -139}, "undoped_seebeck_coefficient_by_axis_microvolt_per_K": {"a": {"900 K": 256}, "c": {"900 K": -268}}, "undoped_conductivity_over_relaxation_time_1e18_per_ohm_m_s": {"900 K": 0.00058}, "undoped_conductivity_over_relaxation_time_by_axis_1e18_per_ohm_m_s": {"a": {"900 K": 0.00055}, "c": {"900 K": 0.00063}}, "undoped_carriers_of_each_sign_per_cm3": {"900 K": 1.1e+16}, "fermi_level_above_the_conduction_band_bottom_eV": {"300 K": [-0.11, -0.04, 0.03, 0.22], "600 K": [-0.26, -0.14, -0.01, 0.2], "900 K": [-0.44, -0.26, -0.07, 0.17]}, "conductivity_mass_in_electron_masses": {"300 K": [1.1, 1.1, 1.1, 1.1], "600 K": [1.1, 1.1, 1.1, 1.2], "900 K": [1.2, 1.2, 1.2, 1.3]}, "seebeck_mass_in_electron_masses": {"300 K": [1.6, 1.6, 1.6, 1.6], "600 K": [1.6, 1.6, 1.6, 1.6], "900 K": [1.6, 1.6, 1.6, 1.5]}, "highest_power_factor_over_relaxation_time_1e10_W_per_m_K2_s": {"300 K": 8.0, "600 K": 22, "900 K": 33}, "doping_at_that_power_factor_per_cm3": {"300 K": 2e+20, "600 K": 4e+20, "900 K": 6e+20}, "seebeck_coefficient_at_that_power_factor_microvolt_per_K": {"300 K": -131, "600 K": -143, "900 K": -162}, "gap_of_these_bands_eV": 1.59}, "structure": {"cell": {"a": 5.511, "c": 5.514}, "sites": [["Cu", "2e", 0.5, 0, 0], ["W", "1a", 0, 0, 0], ["Se", "4n", 0.2433, 0.2433, 0.2559]], "relaxed_in": "r²SCAN+rVV10", "starting_structure": "a calculated one from the Alexandria database"}, "ground_state": {"method": "r²SCAN+rVV10", "program": "dft", "energy_above_hull_meV_per_atom": 14, "magnetic_order": "none"}, "notes_on_the_results": {"notes": ["The bands are r²SCAN's, corrected by a fit to HSE06's own levels at 48 k-points. Near the edges the fit misses a point that is left out of it by about 7 meV, on average.", "The bands have a gap of 1.59 eV, against a gap of 1.06 eV in r²SCAN with spin–orbit coupling.", "Within 0.3 eV of their bottom, the conduction bands have minima at X (2 valleys). Valleys with a barrier of under 15 meV between them count as one.", "The undoped values hang on the gap, and the coefficient above all on the assumption that electrons and holes have the same relaxation time. At 900 K the two sets disagree even in its sign, so the bands alone don't settle it. At 900 K they hold only for a perfect crystal, since a real one's defects can outnumber so few carriers. At 300 and 600 K the gap is too wide for the sums to give them.", "The remaining notes are on the crystal's structure and ground state.", "Another structure of this formula, one from the Materials Project in space group I-42m, lies 8 meV per atom below the crystal."]}, "run_times": {"this_property": ["r²SCAN single point, 2 runs (7 atoms): 7 s (48 k-points) and 16 s (250 k-points) on 4 vCPUs (AMD EPYC).", "r²SCAN single point with band energies, 2 runs (7 atoms, 48 k-points): 15 s (bands at 59 k-points) and 19 s (bands at 22 k-points) on 4 vCPUs (AMD EPYC).", "r²SCAN+SOC single point with band energies, 4 runs (7 atoms, 48 k-points): from 23 s (bands at 36 k-points) to 38 s (bands at 64 k-points) on 16 vCPUs (Intel Xeon), summing to 2.0 min.", "r²SCAN+SOC single point with band energies, 3 runs (7 atoms, 48 k-points): from 15 s (bands at 6 k-points) to 20 s (bands at 13 k-points) on 4 vCPUs (AMD EPYC), summing to 50 s.", "Gaussian-process model of a hybrid's correction to the bands, 4 runs: 2 s each on 4 vCPUs (AMD EPYC), summing to 8 s.", "HSE06+SOC single point with band energies, 3 runs (7 atoms, 3×3×3 k-mesh, light settings): from 1.9 min (bands at 12 k-points) to 4.2 min (bands at 18 k-points) on 16 vCPUs (Intel Xeon), summing to 9.3 min.", "BoltzTraP2, band interpolation and Boltzmann transport (7 atoms, 14 bands, 197 irreducible k-points): 7 s on 4 vCPUs (AMD EPYC).", "BoltzTraP2, band interpolation and search for valleys (7 atoms, 14 bands, 197 irreducible k-points): 3 s on 4 vCPUs (AMD EPYC).", "Together these used 3.2 vCPU-hours."]}}